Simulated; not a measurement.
{"formula": "Ge4TeSe3", "space_group": "R3m", "property": "vacancy", "of": {"defect": "Se vacancy", "charge": 0}, "method": {"name": "r²SCAN+rVV10 supercell, relaxed in a fixed cell", "program": "dft", "known_error": "In 25 pure metals the vacancy's energy was 0.3 eV from the measured one on average and up to 1.1 eV off, and five vacancies other than O's in compounds with a gap were 0.2 to 1.1 eV too low; no alloy or metallic compound was checked, and of magnetic compounds only two oxides, whose O vacancies were 0.3 and 0.9 eV too high."}, "notes": ["It is in a supercell of 64 atoms that repeats every 11.6 Å.", "In the compound the chemical potential of Se is at most its element's, and wherever it is lower, the vacancy costs less by as much.", "Only the neutral defect was calculated, though in a crystal with a gap a charged one may cost less.", "The values leave out spin–orbit coupling.", "The remaining notes are on the crystal's structure and ground state.", "The ground state's two gaps alone don't show whether spin–orbit coupling has inverted the bands.", "With spin–orbit coupling a gap in r²SCAN+rVV10 is usually too narrow, unless the bands are inverted, so it needn't be nearer the real one than the gap without."], "caution": "Some of these results are doubtful; see the notes after them.", "structure": {"cell": {"a": 7.955, "c": 10.702}, "sites": [["Ge", "3a", 0, 0, 0], ["Ge", "9b", 0.1599, 0.8401, 0.3338], ["Te", "3a", 0, 0, 0.5296], ["Se", "9b", 0.1672, 0.8328, 0.8763]], "relaxed_in": "r²SCAN+rVV10", "starting_structure": "an ordered model of a disordered alloy, made by putting other elements into a structure from the Materials Project or the Crystallography Open Database and relaxing it with the learned potential PET-OMat"}, "values": {"formation_energy_with_its_atom_put_in_its_element_eV": 1.88, "element_as": "trigonal Se (space group P3_121)", "change_of_net_moment_muB": 0.0}, "ground_state": {"method": "r²SCAN+rVV10", "program": "dft", "energy_above_hull_meV_per_atom": 65, "magnetic_order": "none"}, "notes_on_the_results": {"notes": ["With no atom moved, it would take 3.07 eV in a run without spin, and perhaps far less with spin.", "Relaxing moves the nearest atoms: 3 Ge by between 0.87 Å inwards and 0.33 Å outwards. The distances that shorten by 0.4 Å or more, to under 3.6 Å, are 4 Ge–Se from 3.22 to 2.58 Å, 2 Ge–Ge from 4.22 to 2.90 Å and 1 Ge–Ge from 3.98 to 2.90 Å. Further out, 2 Ge move by 0.6 to 0.8 Å.", "The crystal's gap in r²SCAN+rVV10 is 0.22 eV, and the vacancy leaves no level deep in it, and no free electrons or holes. Its filled levels lie in the valence band or near it, so any electrons that it frees lie that low, which doesn't rule out a deep donor.", "The vacancy is set against the supercell relaxed without it, which lies 0.04 eV above the undistorted crystal. A learned potential (PET-OMat) gave DFT its first guess. It also pushed the atoms around this vacancy to look for other minima, and found three low ones. One of those led DFT to the form that counts. Such a search can miss a still lower one. Also relaxed: the same site from another pushed guess, 0.15 eV higher (its largest move is Ge's 0.75 Å and its shortest new contact is Ge–Se at 2.57 Å); the same site from its first guess, 0.44 eV higher (its largest move is Ge's 0.84 Å and its shortest new contact is Ge–Se at 2.57 Å); the same site from another pushed guess, 0.67 eV higher (its largest move is Ge's 1.15 Å and its shortest new contact is Ge–Se at 2.54 Å).", "The remaining notes are on the crystal's structure and ground state.", "In r²SCAN+rVV10, a gap as narrow as this crystal's is often half the real one, or less."]}, "run_times": {"this_property": ["The learned potential PET-OMat, relaxations of a supercell with a vacancy (63 atoms, 1 defect position): 51 s on 16 vCPUs (Intel Xeon).", "r²SCAN+rVV10 relaxation in a fixed cell, 6 runs (2×2×2 k-mesh): from 62 s (63 atoms, 8 steps) to 2.9 min (63 atoms, 12 steps) on 16 vCPUs (AMD EPYC), summing to 10 min.", "r²SCAN+rVV10 single point, 14 runs: from 27 s (63 atoms, 2×2×2 k-mesh) to 2.1 min (64 atoms, 32 k-points) on 16 vCPUs (AMD EPYC), summing to 19 min.", "r²SCAN+rVV10 single point, 2 runs (8 atoms): 8 s (4×4×4 k-mesh) and 14 s (256 k-points) on 4 vCPUs (AMD EPYC).", "Together these used 7.9 vCPU-hours.", "Its runs, timed or not, include those on the perfect crystal, but not any shared ones behind its element's energy."]}}